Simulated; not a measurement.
{"formula": "Co2TiGa", "space_group": "Fm-3m", "property": "relaxed structure and ground state", "method": {"name": "revPBE", "program": "dft", "in_general": "The crystal is relaxed with density functional theory in a plane-wave PAW code, using revPBE, a GGA functional, with spin. DFT starts from a learned potential's guess (PET-MAD or PET-OMat) where that lies near the starting structure, and from the starting structure too where the guess goes far. A few collinear magnetic orders are tried wherever a moment survives, and the relaxation keeps the starting symmetry unless such an order lowers it. All this is at 0 K, for perfectly ordered crystals, without zero-point energy, spin–orbit coupling, a Hubbard U or long-range dispersion forces."}, "values": {"volume_Å3_per_atom": 12.64, "density_g_per_cm3": 7.73, "formation_energy_eV_per_atom": -0.492, "band_gap_eV": 0.0, "magnetic_order": "ferromagnetic", "net_spin_moment_μB_per_formula_unit": 1.01, "largest_atomic_spin_moment_μB": 0.65}, "structure": {"cell": {"a": 5.87}, "sites": [["Co", "8c", 0.25, 0.25, 0.25], ["Ti", "4a", 0, 0, 0], ["Ga", "4b", 0.5, 0.5, 0.5]], "relaxed_in": "revPBE", "starting_structure": "a measured one from the Crystallography Open Database", "before_relaxation": {"space_group": "Fm-3m", "cell": {"a": 5.848}, "sites": [["Co", "8c", 0.25, 0.25, 0.25], ["Ti", "4a", 0, 0, 0], ["Ga", "4b", 0.5, 0.5, 0.5]]}}, "measured": ["Measured at an unlisted temperature: a = 5.848 Å (Ooiwa, Journal of the Physical Society of Japan 54, 1581, 1985; COD 1525031). The relaxed volume is 1.1% larger."], "notes_on_the_results": {"notes": ["Relaxed Co₂TiGa: space group Fm-3m, 4 atoms in the primitive cell, 12.64 Å³ per atom, 7.73 g/cm³", "Neighbours: Co has 4 Ti at 2.54 Å, 4 Ga at 2.54 Å and 6 Co at 2.94 Å. Ti has 8 Co at 2.54 Å and 6 Ga at 2.94 Å. Ga has 8 Co at 2.54 Å and 6 Ti at 2.94 Å.", "Formation energy: −0.492 eV per atom, from ferromagnetic hcp Co (space group P6_3/mmc), hcp Ti (space group P6_3/mmc) and α-Ga (space group Cmce).", "Magnetism: ferromagnetic, with a net moment of 1.01 μB per formula unit (μ₀M = 0.232 T). The moments within atomic spheres, whose radii are about 0.4 of each atom's shortest bond and so grow with it, are Co 0.65, Ti −0.15 μB.", "This is the lowest state found from eight collinear starts. On the structure relaxed from parallel spins, rougher runs with fewer k-points give the states these energies in meV per Co, by the share of Co–Co pairs that are opposed: parallel, 0; 1/3 at 2.93 Å, +4.6; 1/6 at 2.93 Å, +9.6; 2/3 at 2.93 Å (0.4 μB on Co), +36. With each relaxed and with the full k-points, the best other state lies 5.1 meV per Co higher. The list leaves out further states, from +47 up.", "Band gap (revPBE): none, so it is a metal. The density of states at the Fermi level, averaged over about 0.1 eV, is 0.38 per eV per atom. Its spin polarisation is 93%, in favour of the majority spin. It isn't a half-metal: the minority spin has a gap of 0.18 eV, but the Fermi level lies 0.07 eV below it."]}, "run_times": {"this_calculation": ["revPBE single point, 9 runs: from 2 s (4 atoms, 6×6×6 k-mesh, spin-polarised) to 66 s (8 atoms, 2,048 k-points, spin-polarised) on 4 vCPUs, summing to 2.5 min.", "revPBE single point (16 atoms, 1,024 k-points, spin-polarised): 34 s on 16 vCPUs (Intel Xeon).", "revPBE relaxation, 3 runs (spin-polarised): from 9 s (4 atoms, 16×16×16 k-mesh, 4 steps) to 54 s (8 atoms, 392 k-points, 6 steps) on 4 vCPUs, summing to 78 s.", "revPBE relaxation, 3 runs (spin-polarised): from 15 s (16 atoms, 196 k-points, 5 steps) to 81 s (16 atoms, 1,024 k-points, 4 steps) on 16 vCPUs (Intel Xeon), summing to 2.5 min.", "revPBE single point, 3 runs (spin-polarised, light settings): from 6 s (8 atoms, 432 k-points) to 26 s (4 atoms, 9×9×9 k-mesh) on 4 vCPUs, summing to 53 s.", "revPBE single point with band energies, 3 runs (4 atoms, 16×16×16 k-mesh, spin-polarised): from 19 s (bands at 2 k-points) to 25 s (bands at 145 k-points) on 4 vCPUs (Intel Xeon), summing to 66 s.", "Together these used 73 vCPU-minutes."]}}